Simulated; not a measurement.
{"material": "amorphous SiO₂/largely crystalline HfO₂ with an oxide layer of Mg, at 3.6×10¹⁴ cations/cm²", "family": "thinner and thicker dipole layers between amorphous silica and largely crystalline hafnia", "design": {"dopant": "Mg", "codopant": null, "share": 50, "cations": 4}, "added_cations_1e14_per_cm2": {"Mg": 3.63}, "method": "Learned potentials made this structure. NEP89 quenched the two films, and PET-MAD relaxed them, and then, with every mass set to 25 u, melted the middle of the stack at 5000 K, held it at 3200 K for 4.5 ps, cooled it to 1400 K in 9 ps and then to 100 K, and relaxed it. r²SCAN at 500 eV (PAW, Γ point, dipole correction) then relaxed it for up to 12 steps, towards 0.12 eV/Å. Atoms tagged 0 stayed where the potentials put them, and those tagged 2 moved as one body. The undoped stacks' and crystalline oxides' values were calculated beforehand in the DFT code, with the same PAW files. A threshold shift is the vacuum step of a blank, which is the same stack with a layer of HfO₂, less this stack's. The blank's layer has as many cations as this one. What HSE06 adds to the blank is taken from a blank with eight. No cell was tested for whether bonds still join the silica to the hafnia.", "check_against_measurements": "At this dose the method failed its check. With La, Al and Y, mean shifts from the blank were 0.165 V off, where predicting no shift gives 0.166, though the three came out in the measured order. From the stack with no layer, which wasn't the check's zero, they were 0.05 V off. The measured values were interpolated or scaled from other doses, and the other elements and quantities are unchecked at this one. Measured with Mg alone, in other stacks: −0.2 V (Ritzenthaler et al., ICICDT 2015) and −0.5 V (Sato et al., VLSI Symposium 2008), both at unknown doses.", "limits": "There is no silicon channel, gate metal or fixed charge, and the layer was put at the interface by hand. The potentials have no explicit long-range electrostatics. PET-MAD's energies favour large dipoles more than r²SCAN's do, so it probably exaggerates differences between layers. The slab's free faces can set its gap. The melt's height is fixed by an assumed volume for each oxide, which the added thickness mostly repeats.", "note": "This is one small glass. Its step scatters from glass to glass by 0.6 to 1.2 V, depending on the layer, so only the mean of many is a prediction. A state's shares are as the DFT code divides it among the atoms, and another division would give other shares.", "zero_of_the_shifts": "The blank only adds HfO₂ to HfO₂, which should shift nothing, yet its vacuum step lies 0.21 ± 0.05 V from that of the stack with no layer, for an unknown cause. So the zero of these shifts is unsure by about that much, and those from the blank were mostly more negative than the measured ones.", "threshold_shift_of_all_cells_V": {"mean": -0.235, "standard_error": 0.078, "cells": 127, "mean_from_the_stack_with_no_layer": -0.021}, "r2SCAN": {"vacuum_step_hafnia_less_silica_eV": -0.579, "slab_gap_eV": 4.112, "highest_filled_state_shares": {"O": 0.96, "Si": 0.0, "Hf": 0.04, "Mg": 0.0}, "lowest_empty_state_shares": {"O": 0.41, "Si": 0.01, "Hf": 0.57, "Mg": 0.01}, "threshold_shift_V": 0.065, "largest_force_left_eV_per_angstrom": 0.107, "dopants": {"Mg": {"effective_coordination_number": 3.65, "oxygen_bond_angstrom": 1.968, "share_of_its_oxygens_on_Si": 0.77, "share_of_its_oxygens_on_Hf": 0.38}}, "Si_O_Si_bridges": 39, "oxygens_on_one_Si": 18, "O_O_bonds": 0}, "structure_from_the_learned_potentials": {"cell_angstrom": [10.5, 10.5, 28.0], "elements": "O O O Si O O Si O O Si Si Si O O Si Si O Si O Si O Si Si Si O O Si O Si O O O Si Si O O Si O O Si O O Si O O O O O O O O O O Si O Si Si O O Si O O O O O O O O Si O O O O Hf Hf O O O O O O O O Hf Hf O O Hf O O O Hf O O O O Hf Hf O O O O Hf O Hf O O O Hf O Hf Hf O O O O O Hf Hf Hf O O O Hf Hf O O Hf O Hf O O O Hf O Hf O O O O Hf O Hf O Mg O Mg O O Mg Mg O", "tags": "01101111001111000100001000001101110101111011110100001100111001111000101021211221222121121211111111222211122221221211122112212211122222112112221111111111", "positions_angstrom": [[9.99, 1.163, 5.665], [7.19, 1.209, 11.154], [5.741, 2.432, 15.769], [6.334, 0.602, 7.454], [10.174, 8.234, 9.67], [9.291, 7.633, 15.29], [2.351, 7.098, 15.214], [0.576, 9.813, 11.498], [8.33, 4.993, 8.157], [7.31, 4.896, 9.421], [0.196, 1.641, 9.49], [4.571, 8.669, 10.26], [8.327, 9.421, 11.074], [0.457, 2.716, 10.668], [10.016, 8.405, 8.045], [2.273, 7.023, 7.275], [2.165, 5.665, 6.376], [10.229, 8.277, 14.078], [5.89, 4.426, 8.741], [10.462, 2.546, 6.454], [2.137, 4.033, 8.446], [7.879, 7.685, 6.231], [5.218, 5.89, 11.031], [8.198, 4.75, 6.54], [9.816, 9.944, 7.544], [5.176, 10.099, 6.902], [4.969, 8.501, 7.124], [7.59, 0.715, 6.436], [6.875, 2.708, 11.621], [6.668, 6.154, 10.217], [8.616, 7.689, 7.669], [5.347, 2.595, 12.13], [0.822, 4.034, 11.543], [9.851, 8.752, 11.183], [2.608, 6.528, 8.8], [7.575, 3.726, 10.55], [9.007, 10.452, 6.219], [2.044, 3.76, 12.588], [3.998, 4.9, 10.422], [7.896, 0.225, 10.136], [5.565, 9.629, 11.01], [3.49, 7.952, 6.68], [6.575, 6.073, 13.657], [9.792, 7.833, 12.511], [9.332, 0.864, 9.812], [4.9, 10.385, 16.376], [8.546, 9.016, 5.468], [9.987, 4.462, 12.314], [6.987, 0.029, 8.819], [0.841, 7.789, 7.324], [8.214, 6.169, 5.697], [1.482, 3.083, 6.093], [4.451, 7.287, 11.123], [6.388, 10.009, 15.708], [6.249, 7.796, 6.386], [5.566, 3.624, 7.342], [2.599, 5.144, 9.591], [6.786, 7.568, 13.25], [1.491, 0.671, 9.486], [2.477, 4.132, 6.861], [10.492, 2.224, 8.036], [7.632, 2.738, 13.092], [10.097, 9.28, 18.05], [3.034, 9.273, 10.279], [5.697, 5.744, 14.978], [5.664, 2.043, 7.654], [4.088, 3.887, 6.714], [4.992, 8.235, 8.713], [1.998, 10.366, 10.804], [6.736, 4.058, 6.293], [1.337, 5.213, 10.587], [9.41, 3.754, 6.11], [3.521, 0.475, 20.519], [1.124, 0.566, 18.364], [2.109, 5.732, 21.004], [7.37, 6.471, 17.315], [7.534, 9.256, 18.834], [8.729, 2.233, 22.483], [8.731, 9.229, 22.484], [3.797, 7.87, 15.42], [0.994, 0.482, 20.718], [6.245, 3.983, 20.719], [0.672, 9.233, 22.53], [8.903, 5.631, 16.065], [10.025, 0.481, 22.11], [2.431, 0.815, 12.034], [7.714, 0.043, 16.542], [2.11, 9.232, 21.004], [6.368, 10.499, 14.168], [8.73, 5.733, 22.486], [3.348, 2.284, 14.386], [3.163, 3.998, 18.399], [2.603, 5.55, 14.99], [2.36, 0.38, 16.788], [8.047, 5.374, 14.12], [6.611, 8.431, 16.02], [8.374, 8.323, 17.279], [6.344, 3.408, 17.38], [8.773, 7.476, 20.526], [3.48, 9.229, 22.477], [8.773, 0.477, 20.527], [0.671, 2.233, 22.531], [3.406, 9.032, 17.113], [4.541, 2.494, 18.021], [1.806, 3.742, 14.705], [6.246, 0.484, 20.718], [3.52, 3.979, 20.52], [0.992, 3.982, 20.716], [4.773, 7.482, 22.105], [4.966, 4.968, 17.691], [7.361, 9.233, 21.011], [2.108, 2.233, 21.003], [10.017, 1.483, 17.874], [5.919, 2.232, 22.532], [4.649, 7.952, 18.018], [10.268, 9.85, 14.214], [10.467, 4.678, 15.248], [4.772, 0.481, 22.104], [10.025, 3.981, 22.11], [9.233, 3.633, 13.879], [8.042, 3.878, 16.403], [0.994, 7.481, 20.717], [6.246, 7.483, 20.72], [5.471, 6.727, 16.664], [4.773, 3.981, 22.104], [5.92, 5.731, 22.532], [9.766, 6.642, 17.668], [8.366, 0.622, 18.391], [2.007, 5.721, 18.826], [7.36, 2.233, 21.01], [3.478, 2.23, 22.474], [3.48, 5.733, 22.475], [0.673, 5.731, 22.53], [10.025, 7.481, 22.109], [2.476, 3.337, 16.59], [0.842, 7.441, 18.479], [3.522, 7.477, 20.519], [2.035, 2.277, 18.933], [7.251, 2.215, 18.76], [8.77, 3.98, 20.527], [7.36, 5.732, 21.012], [5.919, 9.234, 22.531], [3.838, 1.753, 16.273], [2.07, 9.175, 18.824], [6.649, 9.279, 12.538], [0.282, 2.364, 14.094], [3.466, 2.417, 12.38], [1.266, 7.663, 14.179], [1.813, 7.612, 16.724], [0.794, 0.625, 13.286], [6.01, 1.93, 13.941], [5.764, 5.276, 12.436]]}, "structure_after_r2SCAN": {"cell_angstrom": [10.5, 10.5, 28.0], "elements": "O O O Si O O Si O O Si Si Si O O Si Si O Si O Si O Si Si Si O O Si O Si O O O Si Si O O Si O O Si O O Si O O O O O O O O O O Si O Si Si O O Si O O O O O O O O Si O O O O Hf Hf O O O O O O O O Hf Hf O O Hf O O O Hf O O O O Hf Hf O O O O Hf O Hf O O O Hf O Hf Hf O O O O O Hf Hf Hf O O O Hf Hf O O Hf O Hf O O O Hf O Hf O O O O Hf O Hf O Mg O Mg O O Mg Mg O", "tags": "01101111001111000100001000001101110101111011110100001100111001111000101021211221222121121211111111222211122221221211122112212211122222112112221111111111", "positions_angstrom": [[9.99, 1.163, 5.665], [7.214, 1.214, 11.172], [5.724, 2.564, 15.742], [6.334, 0.602, 7.454], [10.157, 8.207, 9.659], [9.251, 7.724, 15.242], [2.291, 7.254, 15.114], [0.546, 9.79, 11.464], [8.33, 4.993, 8.157], [7.31, 4.896, 9.421], [0.19, 1.648, 9.49], [4.538, 8.684, 10.244], [8.3, 9.42, 11.035], [0.425, 2.736, 10.656], [10.016, 8.405, 8.045], [2.273, 7.023, 7.275], [2.165, 5.665, 6.376], [10.136, 8.377, 14.009], [5.89, 4.426, 8.741], [10.462, 2.546, 6.454], [2.137, 4.033, 8.446], [7.879, 7.685, 6.231], [5.211, 5.908, 11.014], [8.198, 4.75, 6.54], [9.816, 9.944, 7.544], [5.176, 10.099, 6.902], [4.969, 8.501, 7.124], [7.59, 0.715, 6.436], [6.867, 2.719, 11.601], [6.664, 6.161, 10.199], [8.616, 7.689, 7.669], [5.316, 2.626, 12.032], [0.774, 4.06, 11.523], [9.812, 8.744, 11.157], [2.608, 6.528, 8.8], [7.592, 3.721, 10.53], [9.007, 10.452, 6.219], [2.022, 3.775, 12.529], [3.98, 4.924, 10.415], [7.894, 0.238, 10.128], [5.488, 9.697, 10.98], [3.49, 7.952, 6.68], [6.565, 6.143, 13.609], [9.73, 7.821, 12.476], [9.329, 0.869, 9.802], [4.849, 10.521, 16.317], [8.546, 9.016, 5.468], [9.952, 4.468, 12.323], [6.987, 0.029, 8.819], [0.841, 7.789, 7.324], [8.214, 6.169, 5.697], [1.482, 3.083, 6.093], [4.454, 7.309, 11.116], [6.327, 10.142, 15.639], [6.249, 7.796, 6.386], [5.566, 3.624, 7.342], [2.578, 5.15, 9.592], [6.74, 7.637, 13.179], [1.487, 0.685, 9.496], [2.477, 4.132, 6.861], [10.492, 2.224, 8.036], [7.574, 2.799, 13.091], [10.022, 9.43, 17.976], [2.987, 9.247, 10.248], [5.666, 5.842, 14.927], [5.664, 2.043, 7.654], [4.088, 3.887, 6.714], [4.992, 8.235, 8.713], [1.969, 10.344, 10.802], [6.736, 4.058, 6.293], [1.291, 5.235, 10.558], [9.41, 3.754, 6.11], [3.427, 0.654, 20.414], [1.063, 0.741, 18.264], [2.015, 5.91, 20.898], [7.301, 6.581, 17.238], [7.453, 9.424, 18.733], [8.636, 2.412, 22.378], [8.638, 9.408, 22.379], [3.739, 8.017, 15.325], [0.9, 0.661, 20.613], [6.151, 4.162, 20.614], [0.578, 9.411, 22.425], [8.885, 5.735, 16.033], [9.932, 0.66, 22.005], [2.395, 0.794, 12.038], [7.647, 0.204, 16.445], [2.016, 9.41, 20.899], [6.272, 10.616, 14.098], [8.637, 5.912, 22.38], [3.389, 2.394, 14.324], [3.104, 4.177, 18.313], [2.51, 5.707, 14.842], [2.317, 0.543, 16.704], [8.03, 5.464, 14.076], [6.564, 8.566, 15.947], [8.315, 8.444, 17.225], [6.3, 3.592, 17.315], [8.679, 7.655, 20.421], [3.386, 9.408, 22.372], [8.68, 0.656, 20.422], [0.577, 2.411, 22.426], [3.336, 9.182, 17.023], [4.501, 2.675, 17.974], [1.778, 3.856, 14.633], [6.152, 0.663, 20.613], [3.426, 4.158, 20.415], [0.898, 4.16, 20.61], [4.679, 7.66, 22.0], [4.884, 5.142, 17.609], [7.267, 9.411, 20.906], [2.014, 2.411, 20.898], [9.959, 1.631, 17.739], [5.825, 2.411, 22.427], [4.582, 8.111, 17.919], [10.068, 9.957, 14.078], [10.443, 4.771, 15.21], [4.679, 0.659, 21.999], [9.932, 4.16, 22.004], [9.176, 3.675, 13.912], [8.009, 3.976, 16.304], [0.901, 7.66, 20.612], [6.152, 7.662, 20.615], [5.409, 6.879, 16.578], [4.679, 4.16, 21.999], [5.826, 5.91, 22.427], [9.695, 6.786, 17.627], [8.309, 0.779, 18.284], [1.927, 5.887, 18.728], [7.266, 2.412, 20.905], [3.384, 2.408, 22.369], [3.386, 5.912, 22.37], [0.579, 5.909, 22.425], [9.931, 7.66, 22.004], [2.461, 3.496, 16.492], [0.784, 7.603, 18.39], [3.428, 7.656, 20.414], [1.959, 2.451, 18.823], [7.203, 2.381, 18.664], [8.676, 4.159, 20.422], [7.266, 5.911, 20.907], [5.826, 9.413, 22.426], [3.817, 1.902, 16.237], [1.999, 9.34, 18.715], [6.566, 9.37, 12.518], [0.262, 2.44, 14.088], [3.433, 2.416, 12.322], [1.223, 7.894, 14.104], [1.75, 7.741, 16.627], [0.725, 0.699, 13.258], [5.887, 2.057, 13.903], [5.761, 5.299, 12.415]]}, "run_times": ["melt and quench of 2 cells with the learned potential PET-MAD, 64 runs (152 atoms): 2,771 to 5,399 s each on 4 vCPUs (AMD EPYC, Intel Xeon).", "r²SCAN relaxation, 128 runs (152 atoms): 72 to 537 s each on 16 vCPUs (AMD EPYC, Intel Xeon).", "HSE06 single point, 4 runs (152 atoms): 340 to 747 s each on 16 vCPUs (AMD EPYC, Intel Xeon)."]}